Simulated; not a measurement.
{"formula": "LiNbCl6", "space_group": "R-3", "property": "point defect", "of": {"defect": "Dy on Li's site"}, "method": {"name": "r²SCAN+rVV10 supercell at one k-point, searched from several starting structures in PBEsol, corrected for its size, and set against HSE06's band edges, with the 4f electrons of Dy held in the core, as many as Dy³⁺ has", "program": "VASP 6.6.1, with our DFT code for the band edges and the permittivity, and pydefect 0.10.1 for the correction", "known_error": "This sort of defect wasn't checked systematically, but donors' levels deeper than 0.1 eV were 0.4 eV from measured ones on average, and anion vacancies' 0.6 eV; any level at which the 4f shell of Dy gains or loses an electron is missing, and so is any charge that needs one; formation energies were 0.5 eV off for Schottky and Frenkel pairs, nearly all in halides, and a like calculation of neutral oxygen vacancies was 0.8 eV off."}, "notes": ["Charges from +2 to 0 were calculated, in a supercell of 48 atoms whose images lie 10.9 Å apart. There, at one mean-value k-point, away from Γ, VASP relaxed nine defect structures with PBEsol, and then, with r²SCAN+rVV10, the best at each charge that the defect held. A relaxation stops, often at its first step in the second functional, once it is predicted to gain under 4 meV more in the first or 8 meV in the second, and that gain is counted. One that runs out of steps may have up to 50 meV left. The size correction (after Kumagai and Oba) uses a static permittivity of 13.7 to 18.7 by axis.", "The 4f electrons of Dy are held in the core, so any band edge, level or trapping that they would bring is left out.", "The remaining notes are on the crystal's structure and ground state.", "The gap of a halide in r²SCAN+rVV10 is typically 25 to 35% too narrow, by our tests."], "caution": "Some of these results are doubtful; see the notes after them.", "structure": {"cell": {"a": 6.137, "c": 16.871}, "sites": [["Li", "3a", 0, 0, 0], ["Nb", "3b", 0, 0, 0.5], ["Cl", "18f", 0, 0.3153, 0.5805]], "relaxed_in": "r²SCAN+rVV10", "starting_structure": "a calculated one from the Alexandria database"}, "values": {"host_band_gap_eV": 3.13, "stable_charges": [2, 1, 0], "further_charges_may_be_stable": true, "transition_levels": [{"charges": "+2/+1", "above_valence_band_eV": 2.46, "below_conduction_band_eV": 0.67, "kind": "electron localised at the defect"}, {"charges": "+1/0", "above_valence_band_eV": null, "below_conduction_band_eV": null}], "formation_energy_with_fermi_level_at_valence_band_top_eV": {"+2": -4.66, "+1": -2.2, "0": null}, "formation_energy_with_fermi_level_in_mid_gap_eV": -1.53, "growth_for_these_energies": {"favours_the_defect": "most", "chemical_potentials_from_elements_at_0_K_eV": {"Dy": -6.74, "Li": -2.87}, "in_equilibrium_with": ["the phases into which the crystal would decompose, in its place", "solid LiCl from the Materials Project", "solid NbCl₅ from the Materials Project", "solid DyCl₃ from the Materials Project", "solid NbCl₄ from the Materials Project"]}, "unpaired_electrons_outside_4f_shells": {"+2": 0, "+1": 1}, "capture_of_a_carrier": {"charge_before": 1, "captures": "hole", "zero_phonon_line_eV": 2.46, "relaxation_energy_eV": 0.49, "mean_phonon_energy_meV": 42, "huang_rhys_factor": 11.7, "classical_barrier_to_nonradiative_capture_eV": 1.99, "emission_peak_if_radiative_eV": 1.97, "emission_width_at_300_K_eV": 0.41}}, "ground_state": {"method": "r²SCAN+rVV10", "program": "our DFT code", "energy_above_hull_meV_per_atom": 21, "magnetic_order": "none"}, "notes_on_the_results": {"notes": ["The perfect crystal gains by a distortion that a defect or a carrier set off in another calculation, so it is probably unstable at 0 K, and these numbers are for the undistorted form.", "Aligned by the mean electrostatic potential, HSE06's valence-band top lies 0.51 eV below r²SCAN+rVV10's, and its conduction-band bottom 0.28 eV above r²SCAN+rVV10's, whose gap is 2.33 eV with the supercell's settings. Unless it is said below, a deep level stays put while those edges move, so its depth changes by that edge's shift.", "At the level (+2/+1) the electron is localised on a single Nb (one with 6 Cl neighbours). Its energy is taken from the orbital that it fills, in the distorted cell with that orbital empty, since r²SCAN would spread it out, and moves with the conduction-band bottom from r²SCAN to HSE06. The level (+1/0) isn't given: a further electron may well be held like the one before it, but this method can't show how deeply. It isn't known whether the defect can turn negative.", "At a charge of +2, it has 6 Cl at 2.63 Å, where Li had 6 Cl at 2.56 Å. At a charge of +1 the defect has the localised electron. 78% of its orbital is on one Nb. The Nb's 6 bonds to Cl, of 2.32 to 2.52 Å, lengthen by between 0.03 and 0.06 Å. Farther out, three Li at 4.40 to 4.57 Å move most, by 0.13 to 0.16 Å inwards.", "The competing phases have Dy only as trivalent, so a real phase with another valence could raise the defect's least cost. These energies put the crystal 21 meV per atom above its competing phases of other formulas, which is within the functional's error, so it is taken as level with them, which narrows the chemical potentials' range or fixes them.", "At a charge of +1 the defect can capture a hole from the valence-band top, which frees 2.46 eV. The atoms then move, by 1.9 amu^½ Å in mass-weighted distance, and give 0.49 eV to phonons, so the emission peaks at 1.97 eV. Of that relaxation, 0.28 eV is the correction for the cell's size, mostly for the ions' polarisation beyond it. The motion and its forces are only those within the cell. By the forces that set off that motion, the phonons' mean energy is 42 meV, and so the Huang–Rhys factor is 12. That makes the band 0.34 eV wide at half its height in the cold, and 0.41 eV at 300 K. The two states' parabolas cross 2.0 eV up, which is the classical barrier to capture without light. Any error in HSE06's gap passes into these energies. Stiff modes rule the phonons' mean energy, so the Huang–Rhys factor is a lower bound. This isn't the light of a transition within Dy's own d or f shells, which wasn't calculated. The hole is taken from its band's edge, though by this method it first traps itself in this crystal, by 0.72 eV, which would lower the zero-phonon line by as much. In our tests in GaN, this method's emission peaks were 0.15 to 0.9 eV too low.", "By this method an electron also traps itself in the perfect crystal, by 0.26 eV, so no more than the rest of its depth binds it to the defect.", "These numbers aren't settled, and are only for information. With the Fermi level at the valence-band top, the formation energy came out at 0.83 eV or less at a charge of 0. A bound isn't a run's energy, but that of the next charge with a weakly bound carrier added.", "Cl₂ is taken as no richer than at 1000 K and 1 bar, and all else is at 0 K. With the Fermi level less than 2.33 eV above the valence-band top its energy is below zero, so it would form until it had pushed the Fermi level back.", "Only the nearest neighbours are listed, so longer bonds may be left out. HSE06 often makes so wide a gap too narrow, by a few tenths of an eV or, in the widest, by over 2 eV, so levels may lie further from one edge or both than is given, and one just inside the true gap may be missed. The edges' error also passes into the formation energies of charged states, and of those with a shallow or localised carrier."]}, "run_times": {"this_property": ["Our DFT code, r²SCAN single point, 2 runs (8 atoms): 3 s (4×4×4 k-mesh) and 5 s (6×6×6 k-mesh) on 4 vCPUs (Intel Xeon).", "Our DFT code, r²SCAN single point with band energies, 4 runs (8 atoms): from 4 s (4×4×4 k-mesh, bands at 26 k-points) to 5 s (4×4×4 k-mesh, bands at 30 k-points) on 4 vCPUs (Intel Xeon), summing to 18 s.", "Our DFT code, HSE06 single point with band energies (8 atoms, 4×4×4 k-mesh, bands at 3 k-points): 22 s on 16 vCPUs (AMD EPYC).", "Our DFT code, r²SCAN DFPT Γ-point phonons, permittivity and Born charges with their ground state (8 atoms, 98 k-points, further k-points of its own for the field's response): 18 s on 16 vCPUs (AMD EPYC).", "pydefect, finite-size charge corrections, 9 runs: 2 to 4 s each on 4 vCPUs (AMD EPYC), summing to 20 s.", "Its runs, timed or not, include those on the perfect crystal, and any on an element, but not those behind its hull of competing phases."]}}